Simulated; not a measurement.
{"formula": "Ba2TeF2", "space_group": "I4/mmm", "property": "Bader charges", "method": {"name": "r²SCAN+rVV10, with Bader's analysis of the density", "program": "our DFT code", "known_error": "In our tests on over 100 crystals, our DFT code's and VASP's mean charges of an element differed by 0.01 e in the median, and by about 0.3 e at most, in perchlorates, where our DFT code's match a calculation with all the electrons."}, "notes": ["A Bader charge is not an oxidation state: in a salt it's usually smaller, and in an alloy it also counts how the atoms share the space.", "Our own script averages the atoms' charges, and gives any maximum of the density on a bond between two like atoms of a non-metal or metalloid to those atoms.", "The values leave out spin–orbit coupling.", "The remaining notes are on the crystal's structure and ground state.", "The gap in r²SCAN+rVV10 is typically 20 to 30% too narrow, by our tests.", "With spin–orbit coupling a gap in r²SCAN+rVV10 is usually too narrow, so it needn't be nearer the real one than the gap without."], "values": {"mean_charges_e": {"Ba": 1.56, "Te": -1.4, "F": -0.86}, "mean_basin_volumes_Å3": {"Ba": 25.6, "Te": 50.0, "F": 15.3}}, "structure": {"cell": {"a": 4.364, "c": 13.847}, "sites": [["Ba", "4e", 0, 0, 0.3568], ["Te", "2a", 0, 0, 0], ["F", "4d", 0, 0.5, 0.25]], "relaxed_in": "r²SCAN+rVV10", "starting_structure": "a calculated one from the Alexandria database"}, "ground_state": {"method": "r²SCAN+rVV10", "program": "our DFT code", "energy_above_hull_meV_per_atom": 0, "magnetic_order": "none"}, "run_times": {"this_property": ["Our DFT code, r²SCAN+rVV10 single point with Bader charges (5 atoms, 288 k-points): 9 s on 4 vCPUs (AMD EPYC)."]}}